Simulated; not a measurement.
{"formula": "C16H24Mn2N2O10", "space_group": "P-1", "property": "magnetic ground state among collinear orders", "method": {"name": "r²SCAN+rVV10", "program": "dft", "known_error": "On insulators without a U in our tests, it told rightly whether a magnet has a net moment or is an antiferromagnet in 124 of 135, missed measured ordered moments by 0.4 μB on average, and gave an order to 9 of 22 that really have none. Its competing phases and elements may have used one too. Put on one zero, their energies agreed within 0.13 meV per atom in nine of ten, but about one magnetic run in fifty ended in another state."}, "notes": ["The moments are spins alone, and a site's is that within a sphere whose radius is about 0.4 of its atom's shortest bond.", "Without a U, the gap in r²SCAN+rVV10 of a compound with moments on an open d shell can be several times too narrow."], "caution": "Some of these results are doubtful; see the notes after them.", "values": {"magnetic_order": "antiferromagnetic", "kind_of_order_is_decided_in_this_method": true, "net_moment_μB_per_formula_unit": 0.0, "site_moments_μB": {"Mn": [4.02, -4.02]}, "list_of_orders": [{"order": "the ground state's order (spins opposed in all of the Mn–Mn pairs at 2.87 Å, none at 6.41 Å, all at 7.73 Å and none at 7.96 Å)", "energy_meV_per_magnetic_atom": -117}, {"order": "spins opposed in all of the Mn–Mn pairs at 2.87 Å, none at 6.41 Å, none at 7.73 Å and none at 7.96 Å", "energy_meV_per_magnetic_atom": -117}, {"order": "spins opposed in all of the Mn–Mn pairs at 2.87 Å, none at 6.41 Å, none at 7.73 Å and all at 7.96 Å", "energy_meV_per_magnetic_atom": -117}, {"order": "spins opposed in all of the Mn–Mn pairs at 2.87 Å, all at 6.41 Å, none at 7.73 Å and all at 7.96 Å", "energy_meV_per_magnetic_atom": -117}, {"order": "parallel spins", "energy_meV_per_magnetic_atom": 0}]}, "structure": {"cell": {"a": 6.412, "b": 7.955, "c": 10.248, "alpha": 100.66, "beta": 102.93, "gamma": 105.63}, "sites": [["N", "2i", 0.0508, 0.2819, 0.0418], ["H", "2i", 0.0184, 0.5108, 0.8386], ["H", "2i", 0.06, 0.4021, 0.3783], ["H", "2i", 0.051, 0.9889, 0.7633], ["H", "2i", 0.2553, 0.205, 0.83], ["H", "2i", 0.2442, 0.6479, 0.9893], ["H", "2i", 0.2454, 0.4579, 0.6912], ["H", "2i", 0.1829, 0.7308, 0.8404], ["H", "2i", 0.3431, 0.491, 0.1672], ["H", "2i", 0.2493, 0.0463, 0.9296], ["H", "2i", 0.2837, 0.2914, 0.225], ["H", "2i", 0.3958, 0.5508, 0.584], ["H", "2i", 0.3921, 0.2962, 0.0808], ["Mn", "2i", 0.3982, 0.9693, 0.3541], ["C", "2i", 0.0218, 0.8393, 0.0813], ["C", "2i", 0.039, 0.4165, 0.4821], ["C", "2i", 0.1091, 0.6483, 0.9035], ["C", "2i", 0.1431, 0.0961, 0.8579], ["C", "2i", 0.1479, 0.7505, 0.5205], ["C", "2i", 0.2598, 0.4342, 0.5859], ["C", "2i", 0.281, 0.3434, 0.1331], ["C", "2i", 0.3357, 0.2707, 0.5562], ["O", "2i", 0.1448, 0.7891, 0.4063], ["O", "2i", 0.2299, 0.896, 0.1452], ["O", "2i", 0.2876, 0.1842, 0.4309], ["O", "2i", 0.2976, 0.8351, 0.6342], ["O", "2i", 0.4496, 0.2341, 0.6578]], "relaxed_in": "r²SCAN+rVV10", "starting_structure": "a measured one from the Crystallography Open Database"}, "ground_state": {"method": "r²SCAN+rVV10", "program": "dft", "energy_above_hull_meV_per_atom": 122}, "notes_on_the_results": {"notes": ["By their coarse meshes of k-points, the list's energies can be several meV off.", "Spins are opposed in all of the Mn–Mn pairs at 2.87 Å. The spins form alternating (001) layers, 2.8 to 6.8 Å apart.", "This is the lowest state found from 23 collinear starts. The list's distances and energies, per Mn, are from rougher runs with fewer k-points, on one structure close to the final one. With the two compared states relaxed and with the full k-points, this state lies 77 meV per Mn below parallel spins. The list leaves out further states, from −0.3 up."]}}